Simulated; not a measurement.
{"material": "amorphous Ga₂Si₂O₇ on Si", "family": "amorphous insulators on silicon, germanium and other cubic channels", "design": {"channel": "Si", "host": "Ga", "guest": "Si", "share": 0.5, "nitrogen": 0}, "what": "one periodic stack of amorphous Ga₂Si₂O₇ and Si(001), with two interfaces", "formula": "Ga24O100Si112", "method": "A stack is periodic, with two abrupt interfaces on Si(001), and has no native oxide, interlayer, hydrogen or fixed charge. The insulator has just enough extra anions to take the electrons of the faces' cut bonds. The insulator was melted and quenched between the faces by the learned potential PET-MAD, with every mass set to 25 u, under restraints that keep the channel whole, its back bonds free of anions, the anions apart and the film unpolarised. Then r²SCAN relaxed it for up to about eight steps at one k-point, with the channel's inner planes held, and lined up the two sides by the potentials at their atoms. The insulator's edges are medians over 6 cells of the glass alone, which PET-MAD quenched and r²SCAN relaxed. They are from PBE0 with 1/ε∞ of exact exchange, in one snapshot of PET-MAD's zero-point and 300 K vibrations. The channel's edges are HSE06's at r²SCAN's lattice, with the valence edge raised as spin–orbit coupling raises r²SCAN's. The code is our DFT code, but for the channel's lattice and spin–orbit shift and the glass's ε∞, which are VASP's.", "check_against_measurements": {"summary": "This method failed its check, against internal photoemission from one group on 12 channels and photoemission from seven groups on silicon. Between channels, a change in the insulator's conduction edge over the channel's valence edge was 0.68 eV off (root mean square), where 0.5 was allowed and predicting no change gives 0.70. A change of insulator was 0.69 eV off for electrons, against 0.64, and 0.87 for holes, against 0.92. Without silica, both were about twice as far off as predicting no change. Against internal photoemission, the conduction edges of insulators other than silica lay 0.5 eV too low on silicon, on average, and 0.5 eV too high on germanium. Barriers for holes were 0.7 eV too high on average, and Al₂O₃'s and HfO₂'s on silicon 0.9 to 2.3 eV too high. Nine of the alloy channels weren't compared, SiGe among them. The channel's gap, which the barrier for electrons subtracts, is unchecked, as are the density, the permittivity and the bonds.", "properties": {}}, "caveats": ["The potential feels no long-range field, and it sets where the ions near the interface end up, and so the interface's dipole. Melting eight pairs again in r²SCAN moved their mean barriers by up to 0.7 eV, and the standard errors leave that out.", "A stack has a gap if r²SCAN gives it over 0.3 eV at its one k-point. The others are averaged in, and the mean is unsound if they are the majority.", "By our own rule, a cell is partly crystallised if its cations' strongest Bragg peak is over half a perfect crystal's. Glassy ones have 0.15 to 0.4 of it, and some lie between.", "The hybrid's gaps of these glasses can miss those of real films by about 2 eV either way. Silica's is 9.9 eV against a measured 8.9 (Afanas'ev and Stesmans, 2000)."], "against_photoemission": "This very pair wasn't compared. In the check's Si₀.₆Hf₀.₄O₂ on Si, the insulator's conduction edge over the channel's valence edge is 0.28 eV above one group's measured value, and the barrier for holes is 1.22 eV above one group's measured value. In the check's SiO₂ on Si, the insulator's conduction edge over the channel's valence edge is 0.11 eV below the median of 3 series of measurements (whose values span 0.2 eV), and the barrier for holes is 1.13 eV above the median of 5 series of measurements (whose values span 0.5 eV). This design may miss by another amount.", "this_stack": {"electron_barrier_ev": null, "hole_barrier_ev": null, "r2scan_gap_at_one_k_point_ev": 0.061}, "mean_of_all_stacks": {"electron_barrier_ev": null, "hole_barrier_ev": null, "percent_with_a_gap": 40.0}, "partly_crystallised": false, "strongest_bragg_peak_of_the_cations": 0.203, "mean_atom_of_the_channel_faces": {"bonds_to_insulator_anions": 2.0, "bonds_to_insulator_cations": 0.0, "bonds_along_the_face": 0.0, "share_with_under_four_bonds": 0.0}, "largest_force_left_ev_angstrom": 0.082, "quench_ps": 13.8, "structure_from_learned_potential": {"lattice_angstrom": [[10.88, 0.0, 0.0], [0.0, 10.88, 0.0], [0.0, 0.0, 34.146]], "sites_fractional": [["Si", 0.0202, 0.0239, 0.3981], ["Si", 0.2259, 0.2285, 0.3976], ["Si", 0.9709, 0.4821, 0.4023], ["Si", 0.268, 0.7898, 0.3948], ["Si", 0.4784, 0.9892, 0.399], ["Si", 0.7627, 0.2759, 0.3999], ["Si", 0.514, 0.5287, 0.3996], ["Si", 0.7239, 0.7289, 0.398], ["Si", 0.119, 0.3788, 0.3614], ["Si", 0.3722, 0.1276, 0.3581], ["Si", 0.123, 0.8861, 0.3557], ["Si", 0.373, 0.634, 0.3594], ["Si", 0.621, 0.3822, 0.3601], ["Si", 0.8717, 0.1305, 0.3606], ["Si", 0.6216, 0.878, 0.3599], ["Si", 0.8717, 0.6244, 0.36], ["Si", 0.9992, 0.252, 0.3195], ["Si", 0.2522, 0.0039, 0.3168], ["Si", 0.9986, 0.7498, 0.3197], ["Si", 0.2487, 0.5014, 0.3208], ["Si", 0.5007, 0.2529, 0.3197], ["Si", 0.7505, 0.0013, 0.3202], ["Si", 0.5004, 0.7524, 0.3185], ["Si", 0.7496, 0.5002, 0.3188], ["Si", 0.125, 0.125, 0.2788], ["Si", 0.375, 0.375, 0.2788], ["Si", 0.125, 0.625, 0.2788], ["Si", 0.375, 0.875, 0.2788], ["Si", 0.625, 0.125, 0.2788], ["Si", 0.875, 0.375, 0.2788], ["Si", 0.625, 0.625, 0.2788], ["Si", 0.875, 0.875, 0.2788], ["Si", 0.0, 0.0, 0.239], ["Si", 0.25, 0.25, 0.239], ["Si", 0.0, 0.5, 0.239], ["Si", 0.25, 0.75, 0.239], ["Si", 0.5, 0.0, 0.239], ["Si", 0.75, 0.25, 0.239], ["Si", 0.5, 0.5, 0.239], ["Si", 0.75, 0.75, 0.239], ["Si", 0.125, 0.375, 0.1991], ["Si", 0.375, 0.125, 0.1991], ["Si", 0.125, 0.875, 0.1991], ["Si", 0.375, 0.625, 0.1991], ["Si", 0.625, 0.375, 0.1991], ["Si", 0.875, 0.125, 0.1991], ["Si", 0.625, 0.875, 0.1991], ["Si", 0.875, 0.625, 0.1991], ["Si", 0.0, 0.25, 0.1593], ["Si", 0.25, 0.0, 0.1593], ["Si", 0.0, 0.75, 0.1593], ["Si", 0.25, 0.5, 0.1593], ["Si", 0.5, 0.25, 0.1593], ["Si", 0.75, 0.0, 0.1593], ["Si", 0.5, 0.75, 0.1593], ["Si", 0.75, 0.5, 0.1593], ["Si", 0.125, 0.125, 0.1195], ["Si", 0.375, 0.375, 0.1195], ["Si", 0.125, 0.625, 0.1195], ["Si", 0.375, 0.875, 0.1195], ["Si", 0.625, 0.125, 0.1195], ["Si", 0.875, 0.375, 0.1195], ["Si", 0.625, 0.625, 0.1195], ["Si", 0.875, 0.875, 0.1195], ["Si", 0.9981, 0.0007, 0.08], ["Si", 0.2524, 0.2543, 0.0755], ["Si", 0.0063, 0.4992, 0.0759], ["Si", 0.2565, 0.7424, 0.0786], ["Si", 0.4953, 0.0035, 0.082], ["Si", 0.755, 0.2447, 0.0814], ["Si", 0.5043, 0.498, 0.0804], ["Si", 0.7484, 0.7473, 0.0789], ["Si", 0.135, 0.3845, 0.0302], ["Si", 0.3829, 0.1189, 0.038], ["Si", 0.1275, 0.8729, 0.0426], ["Si", 0.3882, 0.6184, 0.0378], ["Si", 0.6346, 0.3718, 0.0441], ["Si", 0.8707, 0.1241, 0.0389], ["Si", 0.6082, 0.8738, 0.0441], ["Si", 0.8786, 0.6271, 0.0371], ["Si", 0.0209, 0.2212, 0.999], ["Si", 0.2287, 0.0117, 0.0012], ["Si", 0.9811, 0.7849, 0.0006], ["Si", 0.2623, 0.5355, 0.9882], ["Si", 0.5103, 0.2558, 0.0031], ["Si", 0.7489, 0.9728, 0.0052], ["Si", 0.4971, 0.7561, 0.9966], ["Si", 0.7715, 0.4739, 0.0025], ["O", 0.1058, 0.4936, 0.6711], ["Si", 0.6848, 0.6362, 0.9423], ["O", 0.9769, 0.8123, 0.5738], ["Si", 0.0873, 0.417, 0.7102], ["O", 0.7641, 0.5087, 0.5413], ["O", 0.4078, 0.3422, 0.5018], ["O", 0.8817, 0.395, 0.9813], ["O", 0.6004, 0.6353, 0.6816], ["O", 0.5046, 0.4343, 0.6412], ["O", 0.7417, 0.3174, 0.7366], ["O", 0.177, 0.6572, 0.9797], ["Ga", 0.3781, 0.3424, 0.9309], ["Si", 0.3962, 0.9247, 0.7298], ["O", 0.3324, 0.4403, 0.7914], ["O", 0.3456, 0.0685, 0.5158], ["O", 0.3288, 0.2097, 0.648], ["O", 0.1737, 0.1284, 0.7926], ["O", 0.6753, 0.1823, 0.5961], ["O", 0.8678, 0.6675, 0.6535], ["O", 0.8968, 0.8421, 0.5024], ["Ga", 0.3859, 0.3439, 0.6172], ["Si", 0.8702, 0.9743, 0.6769], ["Si", 0.8125, 0.4227, 0.7098], ["Si", 0.0581, 0.1941, 0.8155], ["O", 0.2841, 0.9873, 0.588], ["O", 0.9857, 0.4122, 0.9082], ["O", 0.4438, 0.8628, 0.5445], ["O", 0.7354, 0.4431, 0.6703], ["Si", 0.6719, 0.9476, 0.7391], ["Ga", 0.965, 0.9497, 0.846], ["O", 0.8307, 0.9327, 0.9099], ["O", 0.6979, 0.2223, 0.4393], ["Ga", 0.116, 0.7286, 0.8545], ["O", 0.0164, 0.539, 0.4436], ["O", 0.7994, 0.9843, 0.557], ["O", 0.3903, 0.6981, 0.4913], ["Si", 0.7594, 0.8019, 0.8072], ["Si", 0.6349, 0.2381, 0.9222], ["Si", 0.6253, 0.5141, 0.6473], ["Si", 0.9059, 0.8058, 0.9192], ["O", 0.2152, 0.7326, 0.8979], ["O", 0.434, 0.7017, 0.8622], ["O", 0.9734, 0.7974, 0.8762], ["O", 0.8302, 0.5613, 0.7297], ["O", 0.9769, 0.2144, 0.9526], ["O", 0.8673, 0.3767, 0.4123], ["O", 0.4153, 0.7844, 0.7148], ["Si", 0.6447, 0.1076, 0.4647], ["Si", 0.4306, 0.716, 0.5362], ["Ga", 0.1267, 0.7373, 0.5551], ["Si", 0.8513, 0.8989, 0.4613], ["O", 0.6033, 0.1457, 0.5093], ["Si", 0.6844, 0.9709, 0.9167], ["O", 0.5354, 0.9807, 0.7236], ["O", 0.7698, 0.301, 0.9171], ["O", 0.8162, 0.6925, 0.9285], ["O", 0.6029, 0.6228, 0.9038], ["Ga", 0.3136, 0.1854, 0.7005], ["O", 0.0863, 0.6085, 0.8168], ["O", 0.405, 0.7752, 0.96], ["Ga", 0.8645, 0.1811, 0.7431], ["Si", 0.8497, 0.8523, 0.5478], ["O", 0.2569, 0.4522, 0.6081], ["O", 0.0812, 0.501, 0.7502], ["O", 0.4464, 0.4699, 0.4374], ["O", 0.862, 0.8775, 0.9979], ["O", 0.2332, 0.4966, 0.869], ["O", 0.2284, 0.4821, 0.4725], ["O", 0.9808, 0.8946, 0.66], ["O", 0.9503, 0.2253, 0.7847], ["O", 0.5233, 0.3185, 0.9053], ["O", 0.124, 0.1254, 0.4116], ["Ga", 0.2378, 0.7533, 0.4818], ["O", 0.4436, 0.2619, 0.7297], ["Ga", 0.0822, 0.4695, 0.6187], ["O", 0.1108, 0.6593, 0.5059], ["O", 0.6729, 0.731, 0.8383], ["O", 0.3049, 0.0208, 0.7081], ["O", 0.7706, 0.8782, 0.7067], ["O", 0.9553, 0.4051, 0.5968], ["Ga", 0.355, 0.4102, 0.7416], ["O", 0.7897, 0.789, 0.4362], ["O", 0.2955, 0.282, 0.4358], ["O", 0.7524, 0.747, 0.5593], ["Ga", 0.6057, 0.2128, 0.7217], ["O", 0.2063, 0.8669, 0.5248], ["O", 0.9476, 0.3529, 0.7076], ["O", 0.9213, 0.0781, 0.7059], ["O", 0.374, 0.8866, 0.4106], ["O", 0.8473, 0.248, 0.528], ["O", 0.7727, 0.0146, 0.6443], ["O", 0.3544, 0.9141, 0.7754], ["O", 0.1882, 0.7512, 0.4325], ["Ga", 0.7491, 0.1421, 0.5505], ["O", 0.5984, 0.8666, 0.8964], ["O", 0.8213, 0.9283, 0.8215], ["Si", 0.6883, 0.6124, 0.5627], ["Ga", 0.2215, 0.9742, 0.7976], ["Si", 0.4428, 0.6603, 0.6906], ["Ga", 0.2896, 0.6181, 0.613], ["Si", 0.9, 0.3331, 0.9372], ["O", 0.6216, 0.6273, 0.4128], ["O", 0.129, 0.1202, 0.9996], ["O", 0.3066, 0.6759, 0.5631], ["O", 0.3306, 0.5155, 0.9419], ["O", 0.5465, 0.6328, 0.5473], ["O", 0.3892, 0.6827, 0.6476], ["O", 0.6933, 0.5043, 0.9625], ["O", 0.1134, 0.6588, 0.6079], ["Si", 0.0893, 0.5204, 0.4852], ["Ga", 0.2351, 0.7896, 0.9504], ["O", 0.1167, 0.8769, 0.8244], ["O", 0.2086, 0.3234, 0.7179], ["O", 0.4006, 0.3361, 0.9839], ["O", 0.6646, 0.8436, 0.772], ["O", 0.0141, 0.7997, 0.9519], ["Si", 0.3218, 0.9527, 0.5434], ["Ga", 0.4428, 0.2003, 0.5256], ["O", 0.6294, 0.7218, 0.9762], ["O", 0.6485, 0.1043, 0.9], ["O", 0.7112, 0.0898, 0.7494], ["O", 0.2364, 0.9533, 0.9579], ["O", 0.5295, 0.0183, 0.6314], ["O", 0.9663, 0.9566, 0.4373], ["Ga", 0.1347, 0.3643, 0.8901], ["Ga", 0.8909, 0.3954, 0.5468], ["Si", 0.5733, 0.7358, 0.8738], ["O", 0.5311, 0.0499, 0.4394], ["O", 0.6071, 0.2124, 0.9688], ["Ga", 0.9758, 0.7617, 0.6277], ["O", 0.3983, 0.5398, 0.7126], ["Ga", 0.194, 0.4697, 0.8163], ["O", 0.6706, 0.5821, 0.6092], ["Ga", 0.9697, 0.6004, 0.7741], ["Si", 0.3451, 0.3944, 0.4633], ["Si", 0.6526, 0.1027, 0.6347], ["O", 0.0235, 0.4373, 0.5158], ["Ga", 0.3351, 0.6085, 0.8944], ["O", 0.8659, 0.7147, 0.7895], ["Ga", 0.3912, 0.0864, 0.6129], ["O", 0.4201, 0.2268, 0.5795], ["O", 0.6372, 0.1953, 0.6715], ["O", 0.1052, 0.3266, 0.8344], ["Ga", 0.7722, 0.6935, 0.6946], ["O", 0.2422, 0.2682, 0.9137], ["O", 0.0116, 0.1068, 0.851], ["O", 0.6747, 0.9797, 0.9636], ["O", 0.7505, 0.0049, 0.4686]]}, "structure_after_r2scan": {"lattice_angstrom": [[10.88, 0.0, 0.0], [0.0, 10.88, 0.0], [0.0, 0.0, 34.146]], "sites_fractional": [["Si", 0.0219, 0.0214, 0.3968], ["Si", 0.2268, 0.2241, 0.3976], ["Si", 0.9715, 0.4765, 0.4022], ["Si", 0.2684, 0.7867, 0.3936], ["Si", 0.4782, 0.984, 0.3986], ["Si", 0.7635, 0.2733, 0.3989], ["Si", 0.5149, 0.5255, 0.3984], ["Si", 0.723, 0.725, 0.3975], ["Si", 0.1204, 0.3759, 0.3616], ["Si", 0.3739, 0.1256, 0.3584], ["Si", 0.1237, 0.8839, 0.355], ["Si", 0.3731, 0.6308, 0.3589], ["Si", 0.622, 0.38, 0.3595], ["Si", 0.872, 0.1281, 0.3602], ["Si", 0.6221, 0.8753, 0.3597], ["Si", 0.8734, 0.6221, 0.3605], ["Si", 0.9992, 0.251, 0.3195], ["Si", 0.2527, 0.0036, 0.3168], ["Si", 0.998, 0.7483, 0.3194], ["Si", 0.2481, 0.4996, 0.3204], ["Si", 0.5006, 0.2516, 0.3194], ["Si", 0.7498, 0.9998, 0.3199], ["Si", 0.4997, 0.7511, 0.3184], ["Si", 0.7503, 0.4999, 0.3188], ["Si", 0.125, 0.125, 0.2788], ["Si", 0.375, 0.375, 0.2788], ["Si", 0.125, 0.625, 0.2788], ["Si", 0.375, 0.875, 0.2788], ["Si", 0.625, 0.125, 0.2788], ["Si", 0.875, 0.375, 0.2788], ["Si", 0.625, 0.625, 0.2788], ["Si", 0.875, 0.875, 0.2788], ["Si", 0.0, 0.0, 0.239], ["Si", 0.25, 0.25, 0.239], ["Si", 0.0, 0.5, 0.239], ["Si", 0.25, 0.75, 0.239], ["Si", 0.5, 0.0, 0.239], ["Si", 0.75, 0.25, 0.239], ["Si", 0.5, 0.5, 0.239], ["Si", 0.75, 0.75, 0.239], ["Si", 0.125, 0.375, 0.1991], ["Si", 0.375, 0.125, 0.1991], ["Si", 0.125, 0.875, 0.1991], ["Si", 0.375, 0.625, 0.1991], ["Si", 0.625, 0.375, 0.1991], ["Si", 0.875, 0.125, 0.1991], ["Si", 0.625, 0.875, 0.1991], ["Si", 0.875, 0.625, 0.1991], ["Si", 0.0, 0.25, 0.1593], ["Si", 0.25, 0.0, 0.1593], ["Si", 0.0, 0.75, 0.1593], ["Si", 0.25, 0.5, 0.1593], ["Si", 0.5, 0.25, 0.1593], ["Si", 0.75, 0.0, 0.1593], ["Si", 0.5, 0.75, 0.1593], ["Si", 0.75, 0.5, 0.1593], ["Si", 0.125, 0.125, 0.1195], ["Si", 0.375, 0.375, 0.1195], ["Si", 0.125, 0.625, 0.1195], ["Si", 0.375, 0.875, 0.1195], ["Si", 0.625, 0.125, 0.1195], ["Si", 0.875, 0.375, 0.1195], ["Si", 0.625, 0.625, 0.1195], ["Si", 0.875, 0.875, 0.1195], ["Si", 0.998, 0.0004, 0.0801], ["Si", 0.2525, 0.254, 0.0757], ["Si", 0.0056, 0.4986, 0.0762], ["Si", 0.2566, 0.742, 0.0786], ["Si", 0.4959, 0.0027, 0.0823], ["Si", 0.7549, 0.2448, 0.0813], ["Si", 0.5047, 0.4972, 0.0806], ["Si", 0.7473, 0.7479, 0.079], ["Si", 0.133, 0.3833, 0.0306], ["Si", 0.3826, 0.1174, 0.0384], ["Si", 0.1274, 0.8724, 0.0426], ["Si", 0.3889, 0.6166, 0.0377], ["Si", 0.6335, 0.3713, 0.0438], ["Si", 0.871, 0.1239, 0.0387], ["Si", 0.6073, 0.8739, 0.0436], ["Si", 0.8771, 0.6273, 0.0373], ["Si", 0.0222, 0.2199, 0.9997], ["Si", 0.2291, 0.0113, 0.0018], ["Si", 0.9792, 0.7852, 0.0015], ["Si", 0.2598, 0.5335, 0.9895], ["Si", 0.5094, 0.2535, 0.0034], ["Si", 0.7491, 0.9733, 0.0057], ["Si", 0.4971, 0.7534, 0.9969], ["Si", 0.77, 0.4751, 0.0027], ["O", 0.1042, 0.495, 0.6704], ["Si", 0.6859, 0.6359, 0.9423], ["O", 0.9808, 0.8117, 0.5718], ["Si", 0.0849, 0.4148, 0.7087], ["O", 0.771, 0.5057, 0.5387], ["O", 0.4134, 0.3386, 0.5009], ["O", 0.8817, 0.401, 0.9806], ["O", 0.5962, 0.6299, 0.6779], ["O", 0.5, 0.4343, 0.6378], ["O", 0.7414, 0.3142, 0.7334], ["O", 0.1739, 0.6536, 0.9799], ["Ga", 0.3786, 0.341, 0.9309], ["Si", 0.3967, 0.9216, 0.7284], ["O", 0.3278, 0.4371, 0.7896], ["O", 0.3514, 0.0621, 0.515], ["O", 0.3285, 0.2053, 0.6463], ["O", 0.1743, 0.1268, 0.7926], ["O", 0.6748, 0.1807, 0.5938], ["O", 0.8683, 0.6678, 0.6505], ["O", 0.9001, 0.8405, 0.5008], ["Ga", 0.383, 0.3388, 0.6149], ["Si", 0.8696, 0.9747, 0.6754], ["Si", 0.8109, 0.4193, 0.7062], ["Si", 0.057, 0.1939, 0.8145], ["O", 0.2866, 0.9787, 0.5867], ["O", 0.9856, 0.4109, 0.9076], ["O", 0.4473, 0.8555, 0.5433], ["O", 0.7327, 0.4384, 0.6669], ["Si", 0.6726, 0.9467, 0.7375], ["Ga", 0.9639, 0.9481, 0.8468], ["O", 0.8312, 0.9312, 0.9097], ["O", 0.6969, 0.2189, 0.4382], ["Ga", 0.1171, 0.7279, 0.855], ["O", 0.0178, 0.5298, 0.4443], ["O", 0.8009, 0.9806, 0.5564], ["O", 0.3924, 0.6942, 0.4888], ["Si", 0.7571, 0.7993, 0.8061], ["Si", 0.635, 0.2376, 0.9224], ["Si", 0.6231, 0.5109, 0.644], ["Si", 0.907, 0.8047, 0.92], ["O", 0.2126, 0.7327, 0.899], ["O", 0.4324, 0.7006, 0.8638], ["O", 0.9743, 0.7963, 0.8766], ["O", 0.8285, 0.556, 0.7264], ["O", 0.9764, 0.2159, 0.9533], ["O", 0.8676, 0.3724, 0.413], ["O", 0.4183, 0.7817, 0.7133], ["Si", 0.6468, 0.103, 0.4631], ["Si", 0.4349, 0.7096, 0.5335], ["Ga", 0.1294, 0.7339, 0.5531], ["Si", 0.853, 0.8953, 0.4594], ["O", 0.6078, 0.1415, 0.5083], ["Si", 0.6849, 0.9708, 0.917], ["O", 0.535, 0.9801, 0.7228], ["O", 0.7697, 0.3013, 0.9178], ["O", 0.819, 0.69, 0.929], ["O", 0.6079, 0.6223, 0.9029], ["Ga", 0.3123, 0.1824, 0.6987], ["O", 0.0865, 0.6097, 0.8159], ["O", 0.4024, 0.7698, 0.9605], ["Ga", 0.864, 0.181, 0.7413], ["Si", 0.8529, 0.8502, 0.5458], ["O", 0.2544, 0.4482, 0.6074], ["O", 0.0774, 0.4958, 0.7492], ["O", 0.4476, 0.4641, 0.436], ["O", 0.8602, 0.8767, 0.9967], ["O", 0.2308, 0.4999, 0.8686], ["O", 0.2332, 0.4777, 0.4727], ["O", 0.98, 0.8946, 0.6581], ["O", 0.9534, 0.2255, 0.7822], ["O", 0.5232, 0.3168, 0.9049], ["O", 0.1248, 0.1214, 0.4119], ["Ga", 0.2392, 0.7465, 0.4796], ["O", 0.4419, 0.2598, 0.7277], ["Ga", 0.0813, 0.4706, 0.6178], ["O", 0.1133, 0.6538, 0.5051], ["O", 0.6673, 0.7332, 0.837], ["O", 0.3054, 0.0175, 0.7064], ["O", 0.7711, 0.8815, 0.7051], ["O", 0.9519, 0.408, 0.5969], ["Ga", 0.3526, 0.4075, 0.74], ["O", 0.7866, 0.785, 0.4362], ["O", 0.2953, 0.2749, 0.4366], ["O", 0.758, 0.743, 0.5578], ["Ga", 0.6038, 0.2092, 0.7197], ["O", 0.2103, 0.861, 0.5233], ["O", 0.9466, 0.3492, 0.7044], ["O", 0.9221, 0.0783, 0.7044], ["O", 0.3733, 0.8825, 0.411], ["O", 0.8551, 0.2422, 0.5287], ["O", 0.7724, 0.0172, 0.6431], ["O", 0.3523, 0.912, 0.7738], ["O", 0.1866, 0.7459, 0.4311], ["Ga", 0.7497, 0.1378, 0.5485], ["O", 0.5991, 0.8667, 0.8963], ["O", 0.8252, 0.923, 0.8199], ["Si", 0.6932, 0.6087, 0.5597], ["Ga", 0.2219, 0.9726, 0.7974], ["Si", 0.4419, 0.6571, 0.6886], ["Ga", 0.2918, 0.6133, 0.6106], ["Si", 0.9003, 0.3344, 0.9376], ["O", 0.6203, 0.6247, 0.4128], ["O", 0.1335, 0.123, 0.9981], ["O", 0.3125, 0.6668, 0.5608], ["O", 0.327, 0.5122, 0.9423], ["O", 0.553, 0.6283, 0.5433], ["O", 0.381, 0.6828, 0.6469], ["O", 0.6883, 0.5049, 0.9632], ["O", 0.1166, 0.6586, 0.6062], ["Si", 0.0937, 0.5133, 0.485], ["Ga", 0.2321, 0.7892, 0.9521], ["O", 0.1179, 0.8764, 0.8248], ["O", 0.2064, 0.321, 0.7157], ["O", 0.3987, 0.3315, 0.9836], ["O", 0.6645, 0.8448, 0.7709], ["O", 0.0155, 0.8002, 0.9527], ["Si", 0.3256, 0.9458, 0.542], ["Ga", 0.4465, 0.1956, 0.5238], ["O", 0.6285, 0.7249, 0.9748], ["O", 0.6506, 0.1042, 0.8999], ["O", 0.7112, 0.0895, 0.7477], ["O", 0.2384, 0.9529, 0.9583], ["O", 0.5301, 0.0149, 0.6288], ["O", 0.9677, 0.9504, 0.4353], ["Ga", 0.1343, 0.3643, 0.8897], ["Ga", 0.8957, 0.3918, 0.5458], ["Si", 0.5726, 0.7356, 0.874], ["O", 0.5319, 0.0433, 0.4394], ["O", 0.6056, 0.211, 0.9687], ["Ga", 0.9771, 0.7628, 0.6253], ["O", 0.3975, 0.5377, 0.7114], ["Ga", 0.1935, 0.4693, 0.8163], ["O", 0.6711, 0.5764, 0.6059], ["Ga", 0.969, 0.5962, 0.7743], ["Si", 0.3484, 0.3891, 0.4623], ["Si", 0.6514, 0.1015, 0.6325], ["O", 0.0336, 0.4319, 0.5175], ["Ga", 0.3323, 0.6099, 0.8962], ["O", 0.8584, 0.7058, 0.7881], ["Ga", 0.3905, 0.0822, 0.611], ["O", 0.4194, 0.2219, 0.5777], ["O", 0.6303, 0.1939, 0.6692], ["O", 0.1034, 0.3264, 0.8335], ["Ga", 0.7728, 0.6893, 0.692], ["O", 0.2452, 0.2681, 0.9111], ["O", 0.0076, 0.1067, 0.8496], ["O", 0.6752, 0.9803, 0.9637], ["O", 0.7547, 0.0031, 0.4678]]}, "definitions": "The barrier for holes is the channel's valence edge less the insulator's, and that for electrons is the insulator's conduction edge less the channel's. By our own rule, the glass's valence edge passes over one filled level for every 20 anions, which in oxides usually puts it 0.2 to 0.7 eV under the highest, and with nitrogen can put it further. Its conduction edge passes over up to as many empty levels that are spread over fewer than ten atoms.", "notes_on_the_results": {"why_null": "Most of this design's stacks have no gap, so charge can cross their interfaces and pin the line-up. The mean barriers are left null, as are those of each stack with no gap."}, "run_times": ["r²SCAN and HSE06 on the channel's crystal in our DFT code (8 atoms): 26 s on 16 vCPUs (Intel Xeon).", "melt, quench and vibrations of the glass with PET-MAD, 6 runs (121 atoms): 2,472 to 2,570 s each on 4 vCPUs (AMD EPYC).", "r²SCAN relaxation of the glass in our DFT code, 6 runs (121 atoms): 271 to 536 s each on 16 vCPUs (AMD EPYC, Intel Xeon).", "levels of the glass in our DFT code, once with HSE06 and twice with dielectric-dependent PBE0, 6 runs (121 atoms): 306 to 722 s each on 16 vCPUs (AMD EPYC).", "melt and quench of the insulator on the channel with PET-MAD, 10 runs (236 atoms): 532 to 1,524 s each on 16 vCPUs (AMD EPYC, Intel Xeon).", "r²SCAN relaxation of the stack in our DFT code, 10 runs (236 atoms): 128 to 621 s each on 16 vCPUs (AMD EPYC, Intel Xeon)."]}